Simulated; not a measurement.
{"formula": "La2IrZn3Ga4", "space_group": "P-4m2", "property": "relaxed structure and formation energy", "method": {"name": "r²SCAN", "program": "dft", "known_error": "On alloys and other crystals with few anions or none in our tests, it missed measured formation enthalpies by 0.05 eV per atom and volumes by 1.5% on average. Its competing phases and elements may have used any of our builds. Put on one zero, their energies agreed within 0.13 meV per atom in nine of ten, but about one magnetic run in fifty ended in another state."}, "notes": ["A learned potential took the relaxation's first steps, and DFT finished it. No distortion of lower symmetry was looked for, except any that an order of spins or orbitals brings, so the crystal may be unstable against one.", "The values with spin–orbit coupling rest on a further run, with no atom moved. All the others leave it out.", "The hull is built from a list of measured and predicted phases of these elements, in the same method. Most of those were relaxed by a learned potential and then loosely by DFT, which in a few left the potential's cell as it was.", "In our tests the cohesive energies of 22 transition metals missed by 0.4 eV per atom on average, and a compound carries its elements' errors in proportion.", "The states at the Fermi level are averaged over about 0.1 eV.", "A label such as Zn1 counts that element's sites, in the structure's order.", "The formation energy is relative to double hcp La, fcc Ir, hcp Zn and α-Ga.", "Our list of phases has no other structure of this formula, so none was compared."], "values": {"formation_energy_eV_per_atom": -0.586, "energy_above_hull_meV_per_atom": 68, "cohesive_energy_eV_per_atom": 3.66, "band_gap_eV": 0.0, "states_at_fermi_level_per_eV_per_atom": 0.49, "unenhanced_sommerfeld_coefficient_mJ_per_K2_per_mol_of_atoms": 1.16, "density_g_per_cm3": 8.14, "volume_Å3_per_atom": 19.29, "magnetic_order": "none", "formation_energy_with_spin_orbit_eV_per_atom": -0.587, "band_gap_with_spin_orbit_eV": 0.0, "states_at_fermi_level_with_spin_orbit_per_eV_per_atom": 0.45, "dimensions_of_bonding": 3, "is_polar": false, "nearest_neighbours_Å": {"Zn–Ga": 2.51, "Ir–Ga": 2.53, "La–Ga": 3.27}, "neighbours": {"La": "8 Ga (4 at 3.27 and 4 at 3.43 Å), 6 Zn (4 at 3.28 and 2 at 3.36 Å) and 2 Ir at 3.36 Å", "Ir": "4 Ga at 2.53 Å, 4 Zn at 3.02 Å and 4 La at 3.36 Å [distorted cuboctahedron]", "Zn1": "4 Ga at 2.53 Å, 4 Ir at 3.02 Å and 4 La at 3.36 Å [distorted cuboctahedron]", "Zn2": "5 Ga (1 at 2.51 and 4 at 2.56 Å) and 4 La at 3.28 Å", "Ga1 and Ga2": "4 Zn at 2.56 Å, 4 Ga at 3.02 Å and 4 La at 3.43 Å [distorted cuboctahedron]", "Ga3": "3 Zn (1 at 2.51 and 2 at 2.53 Å), 2 Ir at 2.53 Å and 4 La at 3.27 Å"}, "lowest_mixture_of_other_formulas": [{"formula": "La2Ir3Ga5", "space_group": "Ibam", "share_of_atoms": 0.333, "formation_energy_eV_per_atom": -0.831, "structure_is_from": "Alexandria"}, {"formula": "LaZn2Ga2", "space_group": "I4/mmm", "share_of_atoms": 0.333, "formation_energy_eV_per_atom": -0.59, "structure_is_from": "Alexandria"}, {"formula": "La2Zn5Ga3", "space_group": "Ibam", "share_of_atoms": 0.333, "formation_energy_eV_per_atom": -0.543, "structure_is_from": "Alexandria"}], "energy_above_that_mixture_meV_per_atom": 68}, "structure": {"cell": {"a": 4.277, "c": 10.544}, "sites": [["La", "2g", 0, 0.5, 0.2462], ["Ir", "1a", 0, 0, 0], ["Zn", "1b", 0.5, 0.5, 0], ["Zn", "2g", 0, 0.5, 0.6342], ["Ga", "1c", 0.5, 0.5, 0.5], ["Ga", "1d", 0, 0, 0.5], ["Ga", "2g", 0, 0.5, 0.8726]], "relaxed_in": "r²SCAN", "before_relaxation": {"source": "a calculated one from the Alexandria database", "space_group": "P-4m2", "cell": {"a": 4.308, "c": 10.623}, "sites": [["La", "2g", 0, 0.5, 0.2454], ["Ir", "1a", 0, 0, 0], ["Zn", "1b", 0.5, 0.5, 0], ["Zn", "2g", 0, 0.5, 0.6352], ["Ga", "1c", 0.5, 0.5, 0.5], ["Ga", "1d", 0, 0, 0.5], ["Ga", "2g", 0, 0.5, 0.8721]]}}, "notes_on_the_results": {"notes": ["No lower state came from starting with parallel or opposed spins."]}, "run_times": {"relaxation_and_ground_state": ["The learned potential PET-MAD, first guess at the structure, which DFT may not use (10 atoms): 11 s on 4 vCPUs (AMD EPYC).", "r²SCAN single point, 9 runs (10 atoms): from 8 s (196 k-points, light settings) to 31 s (192 k-points, spin-polarised, light settings) on 4 vCPUs, summing to 2.9 min.", "r²SCAN single point, 3 runs (20 atoms, spin-polarised, light settings): from 9 s (100 k-points) to 15 s (98 k-points) on 16 vCPUs (AMD EPYC), summing to 36 s.", "r²SCAN relaxation (10 atoms, 196 k-points, 6 steps): 48 s on 4 vCPUs (Intel Xeon).", "r²SCAN relaxation (10 atoms, 432 k-points, 5 steps): 18 s on 16 vCPUs (AMD EPYC).", "r²SCAN single point with band energies (10 atoms, 256 k-points, bands at 115 k-points): 11 s on 16 vCPUs (AMD EPYC).", "r²SCAN single point with density of states (10 atoms, 147 k-points, 1,176-point k-mesh for the density of states): 17 s on 16 vCPUs (AMD EPYC).", "r²SCAN+SOC single point with density of states (10 atoms, 147 k-points, 1,176-point k-mesh for the density of states): 40 s on 16 vCPUs (AMD EPYC).", "Together these used 48 vCPU-minutes."]}}